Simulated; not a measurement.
{"formula": "Ag2AuSnS4", "space_group": "I-42m", "property": "optical response and colour of a metal", "method": {"name": "r²SCAN", "program": "dft", "known_error": "In our tests on 21 metals, its reflectance near 633 nm missed the measured one by 4 percentage points in the median, but by 19 to 28 in copper, TiN and AuAl₂, and in an earlier test by 38 in VN."}, "notes": ["The spectrum is that of independent particles, without local fields or spin–orbit coupling. The free electrons' damping isn't calculated, but taken as 0.1 eV. The transitions between bands are smeared by 0.1 eV, and their lifetimes, which would smooth peaks and dips, are left out.", "A reflectance is a flat surface's at normal incidence, and the colour is that of its mirror reflection in daylight. They and ε are means over polarisations. The film is free-standing and has that mean ε, and the sunlight is AM1.5G. The sphere is far smaller than the wavelength, and a value for a range is a mean over photon energy. The dip is the lowest clear local minimum from 390 to 750 nm, and its place is only rough.", "r²SCAN puts the filled d bands of Ag too high, so any transitions from them begin too low, in a true metal by some tenths of an eV.", "The lowest plasmon is taken as the first energy at which ε₁ rises through zero with an ε₂ under 2, or under 5 if that zero is sharp. The strongest peak of energy loss can lie far higher."], "values": {"unscreened_plasma_energy_of_free_electrons_eV": 2.42, "polarisation_of_plasmon_and_onset": "none, as they are those of the mean ε", "lowest_plasmon_eV": 1.26, "interband_onset_eV": null, "width_of_clear_window_above_plasmon_eV": 0.0, "reflectance_percent": {"450 nm": 18, "550 nm": 23, "633 nm": 23, "650 nm": 23}, "permittivity_at_633_nm": {"ε1": 6.3, "ε2": 4.0}, "dip_in_reflectance": {"wavelength_nm": 480, "reflectance_percent": 16}, "interband_ε2": {"0.5 eV": 15, "0.75 eV": 7.9, "1 eV": 6.0, "1.25 eV": 1.5, "1.5 eV": 1.1, "2 eV": 4.2, "3 eV": 3.0, "5 eV": 6.0}, "colour_CIELAB": {"L*": 54, "a*": 1, "b*": 8, "C*": 8}, "sunlight_absorbed_by_an_opaque_piece_percent": 73, "daylight_through_a_10_nm_film_percent": 64, "width_of_hyperbolic_range_eV": 0.0, "absorption_of_a_small_sphere_in_water_um2_per_um3": {"400 to 700 nm": 9.7, "700 to 1350 nm": 12}, "mean_interband_ε2_from_800_to_2500_nm": 5.5}, "structure": {"cell": {"a": 5.736, "c": 11.495}, "sites": [["Ag", "4d", 0, 0.5, 0.25], ["Au", "2a", 0, 0, 0], ["Sn", "2b", 0, 0, 0.5], ["S", "8i", 0.2464, 0.2464, 0.3794]], "relaxed_in": "r²SCAN", "starting_structure": "a calculated one from the Alexandria database"}, "ground_state": {"method": "r²SCAN", "program": "dft", "energy_above_hull_meV_per_atom": 102, "magnetic_order": "none"}, "notes_on_the_results": {"notes": ["With the transitions between bands, the lowest plasmon lies at 1.26 eV, where the mean ε₁ rises through zero and ε₂, with the free electrons' part, is 1.8. By axis, the lowest plasmons are: none under 8 eV (a zero at 1.25 eV is too damped) across c and 1.28 eV along c.", "Up to 8 eV, the mean ε₂ of the transitions between bands has local peaks of 4.5 at 2.2 eV, 5.4 at 3.7 eV, 7.2 at 6.1 eV and 7.3 at 7.1 eV. It is already over 1 at 0.3 eV, the lowest energy that is looked at, so no onset is given. It is over 1 at the plasmon, so no clear window, in which it would stay under 1, opens there.", "Between 0.5 and 5 eV, a small sphere of it in water absorbs with its most prominent peak at 1.16 eV, where its cross-section for each volume is 35 μm² per μm³ and ε is −3.0 + 2.4i for the polarisation that absorbs most. The sphere's plasmon needs ε₁ near −3.5 and a small ε₂."]}, "run_times": {"this_property": ["r²SCAN single point with independent-particle optics (8 atoms, 392 k-points, 196-point k-mesh for the optics, 102 bands, k·p interpolation between the k-points): 90 s on 4 vCPUs (Intel Xeon)."]}}